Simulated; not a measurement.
{"formula": "Ag3Au2In2", "space_group": "C2/m", "property": "optical response and colour of a metal", "method": {"name": "r²SCAN", "program": "dft", "known_error": "In our tests on 21 metals, its reflectance near 633 nm missed the measured one by 4 percentage points in the median, but by 19 to 28 in copper, TiN and AuAl₂, and in an earlier test by 38 in VN."}, "notes": ["The spectrum is that of independent particles, without local fields or spin–orbit coupling. The free electrons' damping isn't calculated, but taken as 0.1 eV. The transitions between bands are smeared by 0.1 eV, and their lifetimes, which would smooth peaks and dips, are left out.", "A reflectance is a flat surface's at normal incidence, and the colour is that of its mirror reflection in daylight. They and ε are means over polarisations. The film is free-standing and has that mean ε, and the sunlight is AM1.5G. The sphere is far smaller than the wavelength, and a value for a range is a mean over photon energy.", "r²SCAN puts the filled d bands of Ag and Au too high, so any transitions from them begin too low, in a true metal by some tenths of an eV.", "The lowest plasmon is taken as the first energy at which ε₁ rises through zero with an ε₂ under 2, or under 5 if that zero is sharp. The strongest peak of energy loss can lie far higher. Over 8 eV ε₁ often grazes zero, so the plasmon can be many eV wide, and another zero could have counted. Its energy hasn't been tested against measurement."], "values": {"unscreened_plasma_energy_of_free_electrons_eV": 7.44, "least_unscreened_plasma_energy_over_polarisations_eV": 6.97, "polarisation_of_plasmon_and_onset": "in the direction in which the crystal conducts best", "lowest_plasmon_eV": 9.4, "interband_onset_eV": null, "reflectance_percent": {"450 nm": 77, "550 nm": 79, "633 nm": 80, "650 nm": 80}, "permittivity_at_633_nm": {"ε1": -23, "ε2": 17}, "interband_ε2": {"0.5 eV": 65, "0.75 eV": 40, "1 eV": 38, "1.25 eV": 35, "1.5 eV": 29, "2 eV": 15, "3 eV": 5.2, "5 eV": 3.5}, "plasmonic_quality_−ε1/ε2_at_633_nm": 1.4, "colour_CIELAB": {"L*": 91, "a*": 0, "b*": 2, "C*": 2}, "sunlight_absorbed_by_an_opaque_piece_percent": 20, "daylight_through_a_10_nm_film_percent": 23, "width_of_hyperbolic_range_eV": 0.0, "absorption_of_a_small_sphere_in_water_um2_per_um3": {"400 to 700 nm": 13, "700 to 1350 nm": 2.5}, "mean_interband_ε2_from_800_to_2500_nm": 39}, "structure": {"cell": {"a": 9.595, "b": 4.024, "c": 6.859, "beta": 96.82}, "sites": [["Ag", "2a", 0, 0, 0], ["Ag", "4i", 0.2907, 0, 0.8703], ["Au", "4i", 0.4164, 0, 0.2854], ["In", "4i", 0.1337, 0, 0.4057]], "relaxed_in": "r²SCAN", "starting_structure": "a calculated one from the Alexandria database"}, "ground_state": {"method": "r²SCAN", "program": "dft", "energy_above_hull_meV_per_atom": 72, "magnetic_order": "none"}, "notes_on_the_results": {"notes": ["The free electrons' plasma energy is 7.44 eV (7.8 at 37° from a, 7.5 along b and 7.0 at 44° from c). The plasmon is given for light polarised in the direction in which the crystal conducts best. With the transitions between bands, the lowest plasmon lies at 9.40 eV, where that polarisation's ε₁ rises through zero and ε₂, with the free electrons' part, is 1.8.", "For light polarised in the direction in which the crystal conducts best, the ε₂ of the transitions between bands is already over 1 at 0.3 eV, the lowest energy that is looked at, so no onset is given. A clear window, in which it stays under 1 just above the plasmon, is looked for only where the plasmon lies under 5 eV.", "At 633 nm, depending on the polarisation, the reflectance runs from 75 to 84%, a contrast of 9 points.", "The absorption of a small sphere of it in water has no strong, clear peak between 0.5 and 5 eV, but rises to 115 μm² per μm³ by 5 eV. The sphere's plasmon needs ε₁ near −3.5 and a small ε₂."]}, "run_times": {"this_property": ["r²SCAN single point with independent-particle optics (7 atoms, 540 k-points, 270-point k-mesh for the optics, 101 bands, k·p interpolation between the k-points): 2.1 min on 4 vCPUs (AMD EPYC)."]}}